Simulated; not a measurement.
{"formula": "Sc5Ru4Ga", "space_group": "P4/mmm", "property": "Mössbauer parameters", "of": {"nucleus": "99Ru"}, "method": {"name": "r²SCAN", "program": "dft", "known_error": "In our tests its isomer shifts missed 11 measured ones by 0.06 mm/s on average, of a range of 1.9."}, "notes": ["The parameters are for atoms at rest. Velocities are for the γ ray of 89.4 keV. The coupling is eQVzz, for the excited level's tabulated quadrupole moment Q of +231 mb (Stone, IAEA, INDC(NDS)-0833, 2021). A site's number counts its element's sites in the structure's order.", "The isomer shift is against Ru metal, from the density at the nucleus by a straight line that is fitted to the measured shifts of 11 sites. Four of those are complex ions, which we calculated in salts of our own choice. We haven't compared this nucleus's calculated couplings with measured ones."], "structure": {"cell": {"a": 3.23, "c": 16.091}, "sites": [["Sc", "1a", 0, 0, 0], ["Sc", "2g", 0, 0, 0.1955], ["Sc", "2g", 0, 0, 0.3884], ["Ru", "2h", 0.5, 0.5, 0.0998], ["Ru", "2h", 0.5, 0.5, 0.299], ["Ga", "1d", 0.5, 0.5, 0.5]], "relaxed_in": "r²SCAN", "starting_structure": "a calculated one from the Alexandria database"}, "values": {"sites": {"Ru1": {"isomer_shift_mm_per_s": -0.14, "quadrupole_coupling_mm_per_s": -0.14, "Vzz_1e21_V_per_m2": -1.79, "asymmetry": 0, "Vzz_axis": "along c"}, "Ru2": {"isomer_shift_mm_per_s": -0.08, "quadrupole_coupling_mm_per_s": 0.17, "Vzz_1e21_V_per_m2": 2.14, "asymmetry": 0, "Vzz_axis": "along c"}}, "mean_isomer_shift_mm_per_s": -0.11}, "ground_state": {"method": "r²SCAN", "program": "dft", "energy_above_hull_meV_per_atom": 18, "magnetic_order": "none"}, "notes_on_the_results": {"notes": ["By Löwdin's projections, Ru1's d orbitals hold 7.62 electrons, and dxy + dx²−y² − (dxz + dyz)/2 − dz² is 0.00, with z along the axis of Vzz; Ru2's d orbitals hold 7.57 electrons, and dxy + dx²−y² − (dxz + dyz)/2 − dz² is +0.02, with z along the axis of Vzz. These counts move charge from anions to cations, so they compare only between sites with like neighbours, and to about 0.03 electron. A positive imbalance makes Vzz more positive, but uneven p orbitals, which aren't counted, often outweigh it."]}, "run_times": {"this_property": ["r²SCAN single point with electric field gradients, 2 runs (10 atoms): 10 s (1,176 k-points) and 18 s (2,352 k-points) on 16 vCPUs (AMD EPYC).", "r²SCAN single point (10 atoms, 512 k-points): 21 s on 4 vCPUs (AMD EPYC).", "Together these used 8.9 vCPU-minutes."]}}